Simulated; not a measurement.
{"material": "amorphous SiO₂/largely crystalline HfO₂ with an oxide layer of 50% Eu and 50% Zr", "family": "dipole layers between amorphous silica and largely crystalline hafnia", "design": {"dopant": "Zr", "codopant": "Eu", "share": 50}, "added_cations_1e14_per_cm2": {"Eu": 3.63, "Zr": 3.63}, "method": "Learned potentials made this structure. NEP89 quenched the two films, and PET-MAD relaxed them, and then, with every mass set to 25 u, melted the middle of the stack at 5000 K, held it at 3200 K for 4.5 ps, cooled it to 1400 K in 9 ps and then to 100 K, and relaxed it. r²SCAN in VASP at 420 eV (PAW, Γ point, dipole correction) then relaxed it for up to 12 steps, towards 0.12 eV/Å. Atoms tagged 0 stayed where the potentials put them, and those tagged 2 moved as one body. A threshold shift is the vacuum step of a blank, which is the same stack with a layer of HfO₂, less this stack's. The learned potential is poor for open 4f shells, so it melted Y in place of Eu, and only the DFT relaxation tells the two apart. There Eu is trivalent, with its 4f electrons held in the core, so their levels are left out of the gap. Our DFT code has no PAW file of Eu, Gd or Yb with 4f in the core, so VASP calculated these cells. The undoped ones are our DFT code's.", "check_against_measurements": "This method missed its check: for six elements, differences between mean shifts were 0.32 V off, where 0.25 was allowed and predicting no change gives 0.44. That supports a large change's direction, and not its size. The other quantities are unchecked. No measured shift was compared for Eu. No measured shift was compared for Zr.", "limits": "There is no silicon channel, gate metal or fixed charge, and the layer was put at the interface by hand. The potentials have no explicit long-range electrostatics. PET-MAD's energies favour large dipoles more than r²SCAN's do, so it probably exaggerates differences between layers. The slab's free faces can set its gap. The melt's height is fixed by an assumed volume for each oxide, which the added thickness mostly repeats.", "note": "This is one small glass. Its step scatters from glass to glass by 0.6 to 1.2 V, depending on the layer, so only the mean of many is a prediction. A state's shares are of its weight inside VASP's PAW spheres, and another division would give other shares.", "zero_of_the_shifts": "The blank only adds HfO₂ to HfO₂, which should shift nothing, yet its vacuum step lies 0.26 ± 0.05 V from that of the stack with no layer, for an unknown cause. So the zero of these shifts is unsure by about that much, and those from the blank were mostly more negative than the measured ones.", "threshold_shift_of_all_cells_V": {"mean": -0.274, "standard_error": 0.07, "cells": 127, "mean_from_the_stack_with_no_layer": -0.013}, "r2SCAN": {"vacuum_step_hafnia_less_silica_eV": -1.44, "slab_gap_eV": 4.217, "highest_filled_state_shares": {"O": 0.92, "Si": 0.0, "Hf": 0.0, "Eu": 0.06, "Zr": 0.02}, "lowest_empty_state_shares": {"O": 0.13, "Si": 0.01, "Hf": 0.09, "Eu": 0.03, "Zr": 0.74}, "threshold_shift_V": -0.149, "largest_force_left_eV_per_angstrom": 0.339, "dopants": {"Eu": {"effective_coordination_number": 4.75, "oxygen_bond_angstrom": 2.283, "share_of_its_oxygens_on_Si": 0.47, "share_of_its_oxygens_on_Hf": 0.41}, "Zr": {"effective_coordination_number": 5.1, "oxygen_bond_angstrom": 2.055, "share_of_its_oxygens_on_Si": 0.31, "share_of_its_oxygens_on_Hf": 0.44}}, "Si_O_Si_bridges": 42, "oxygens_on_one_Si": 13, "O_O_bonds": 0}, "structure_from_the_learned_potentials": {"cell_angstrom": [10.5, 10.5, 29.0], "elements": "O Si O O Si O O O O O O O Si Si O O Si Si O O Si O O O O O O Si Si O Si Si O Si Si Si O Si O O O Si Si O O O O O Si Si O O Si Si O O O O O O Si O O O O Si O O O O Si O O O O Hf O O Hf O O O O O O O Hf O O O O O O Hf O O O O Hf O O O Hf Hf O O Hf Hf O O O O O O O O Hf O Hf O Hf Hf O Hf O Hf O Hf O Hf Hf O Hf O O Hf O Hf Hf O O Hf O Hf O O Eu O O O Eu O Eu Zr O O O O Eu Zr O O O O Zr Zr", "tags": "1110101000100111000001001001111110110001010111110001001000010100101100101222221122111122212121221122121111222111111212221222212121112121222112111111111111111111111111", "positions_angstrom": [[2.693, 5.266, 10.12], [2.326, 8.978, 16.434], [10.448, 1.306, 10.344], [10.174, 3.996, 5.09], [7.03, 0.907, 11.601], [6.128, 1.006, 5.568], [6.149, 1.474, 10.302], [4.032, 7.667, 8.191], [0.287, 7.834, 7.406], [8.171, 8.088, 7.755], [5.948, 0.017, 12.376], [9.475, 1.37, 5.481], [5.433, 10.312, 6.462], [2.905, 3.926, 9.256], [9.738, 9.183, 9.701], [8.31, 10.471, 11.303], [9.619, 8.668, 8.155], [2.504, 10.096, 6.724], [2.319, 4.42, 5.468], [2.261, 8.677, 5.921], [0.765, 8.012, 5.861], [6.969, 7.188, 9.783], [1.303, 0.606, 6.351], [10.314, 9.224, 5.25], [0.608, 6.174, 17.103], [5.412, 8.695, 6.144], [7.575, 3.194, 5.392], [3.152, 6.487, 11.103], [4.478, 10.015, 11.791], [3.988, 2.955, 9.99], [6.371, 6.525, 11.142], [9.252, 0.253, 10.001], [9.833, 4.005, 9.792], [4.936, 7.294, 6.887], [3.578, 2.436, 11.472], [0.569, 2.817, 10.593], [6.409, 2.52, 7.694], [6.594, 1.3, 8.755], [6.242, 6.45, 7.334], [1.495, 3.119, 9.219], [8.523, 5.543, 8.314], [0.4, 6.83, 15.558], [10.264, 0.127, 6.135], [8.208, 1.075, 9.025], [2.681, 6.115, 12.594], [3.944, 8.973, 12.85], [6.782, 4.954, 10.964], [7.042, 7.172, 12.438], [9.132, 2.937, 5.798], [0.816, 5.0, 5.722], [6.099, 10.469, 7.945], [2.535, 7.815, 10.321], [6.217, 2.586, 6.069], [9.75, 4.507, 8.187], [0.534, 5.66, 14.495], [9.269, 3.171, 7.402], [0.504, 5.069, 7.32], [4.152, 6.164, 6.01], [0.719, 6.55, 5.158], [4.472, 9.496, 10.22], [3.755, 4.588, 6.241], [4.765, 6.646, 11.115], [2.544, 9.824, 8.316], [3.454, 4.271, 7.805], [9.41, 7.523, 15.635], [7.463, 6.754, 8.327], [4.279, 3.309, 12.633], [1.977, 2.784, 11.611], [3.888, 0.28, 6.321], [4.923, 3.544, 5.742], [3.383, 8.73, 9.267], [9.679, 10.195, 7.598], [3.532, 5.962, 18.212], [2.554, 2.445, 21.89], [10.329, 2.437, 22.085], [3.959, 7.686, 22.38], [2.587, 0.688, 23.841], [7.838, 0.689, 23.842], [10.071, 4.206, 17.827], [6.126, 0.976, 16.819], [10.322, 5.933, 22.089], [7.832, 4.188, 23.856], [3.56, 2.304, 18.032], [6.166, 2.846, 18.797], [6.472, 0.594, 19.909], [5.544, 5.745, 14.374], [9.206, 4.184, 22.381], [2.583, 4.185, 23.851], [0.148, 0.682, 23.9], [8.967, 5.959, 18.307], [2.546, 5.931, 21.893], [6.059, 5.734, 18.625], [7.796, 5.931, 21.895], [7.663, 6.051, 19.825], [7.805, 2.447, 21.895], [10.329, 9.432, 22.081], [3.811, 9.552, 18.587], [3.69, 7.615, 20.229], [1.296, 2.436, 23.473], [7.835, 7.684, 23.846], [1.1, 7.571, 19.82], [5.394, 7.691, 23.91], [4.894, 7.706, 18.58], [2.029, 2.044, 16.039], [8.74, 2.664, 18.119], [8.583, 4.189, 20.259], [3.959, 4.188, 22.38], [6.547, 2.439, 23.477], [5.075, 9.436, 22.088], [6.244, 9.269, 18.073], [1.232, 0.683, 19.639], [8.879, 9.196, 18.046], [8.982, 7.699, 20.191], [1.031, 4.354, 19.499], [3.797, 8.222, 16.466], [0.144, 7.685, 23.905], [4.717, 4.238, 18.325], [5.398, 0.688, 23.903], [9.21, 7.682, 22.377], [5.392, 4.188, 23.909], [7.665, 9.408, 19.724], [3.964, 0.689, 22.376], [2.583, 7.684, 23.848], [6.542, 5.937, 23.48], [5.08, 2.44, 22.087], [7.833, 2.248, 19.865], [5.072, 5.939, 22.094], [2.205, 9.484, 19.76], [2.553, 9.435, 21.892], [2.304, 5.898, 19.815], [10.166, 7.673, 18.338], [10.319, 3.386, 12.05], [1.295, 9.432, 23.472], [8.48, 1.281, 15.5], [7.805, 9.435, 21.893], [2.221, 2.381, 19.636], [0.141, 4.183, 23.907], [9.216, 0.684, 22.375], [6.545, 9.436, 23.475], [3.714, 0.906, 20.255], [8.937, 0.615, 20.278], [1.291, 5.932, 23.477], [6.425, 7.755, 20.02], [5.03, 0.684, 18.556], [9.0, 3.99, 16.017], [6.564, 8.278, 15.117], [1.708, 4.274, 13.374], [3.12, 3.411, 15.078], [2.425, 0.069, 16.031], [6.858, 3.017, 14.642], [7.737, 6.536, 14.341], [8.495, 4.653, 13.302], [4.553, 7.715, 14.399], [5.092, 3.868, 14.43], [5.439, 3.886, 16.51], [1.377, 8.905, 17.791], [7.716, 2.221, 12.293], [1.509, 8.046, 15.344], [7.571, 9.754, 16.258], [8.364, 3.956, 11.488], [1.029, 2.783, 17.56], [3.599, 0.868, 11.738], [0.618, 2.496, 14.686], [3.65, 4.148, 20.173], [9.118, 2.819, 14.343], [7.171, 2.672, 16.644]]}, "structure_after_r2SCAN": {"cell_angstrom": [10.5, 10.5, 29.0], "elements": "O Si O O Si O O O O O O O Si Si O O Si Si O O Si O O O O O O Si Si O Si Si O Si Si Si O Si O O O Si Si O O O O O Si Si O O Si Si O O O O O O Si O O O O Si O O O O Si O O O O Hf O O Hf O O O O O O O Hf O O O O O O Hf O O O O Hf O O O Hf Hf O O Hf Hf O O O O O O O O Hf O Hf O Hf Hf O Hf O Hf O Hf O Hf Hf O Hf O O Hf O Hf Hf O O Hf O Hf O O Eu O O O Eu O Eu Zr O O O O Eu Zr O O O O Zr Zr", "tags": "1110101000100111000001001001111110110001010111110001001000010100101100101222221122111122212121221122121111222111111212221222212121112121222112111111111111111111111111", "positions_angstrom": [[2.514, 5.163, 10.089], [1.428, 8.974, 16.437], [10.344, 1.244, 10.375], [10.174, 3.996, 5.09], [6.838, 0.749, 11.617], [6.128, 1.006, 5.568], [6.12, 1.488, 10.306], [4.032, 7.667, 8.191], [0.287, 7.834, 7.406], [8.171, 8.088, 7.755], [5.697, -0.099, 12.342], [9.475, 1.37, 5.481], [5.433, 10.312, 6.462], [2.763, 3.849, 9.181], [9.704, 9.147, 9.713], [8.136, 10.362, 11.265], [9.619, 8.668, 8.155], [2.504, 10.096, 6.724], [2.319, 4.42, 5.468], [2.261, 8.677, 5.921], [0.765, 8.012, 5.861], [6.859, 7.162, 9.762], [1.303, 0.606, 6.351], [10.314, 9.224, 5.25], [-0.254, 6.012, 17.137], [5.412, 8.695, 6.144], [7.575, 3.194, 5.392], [2.953, 6.389, 11.062], [4.208, 9.96, 11.77], [3.778, 2.821, 9.93], [6.198, 6.418, 11.057], [9.167, 0.188, 10.029], [9.744, 3.976, 9.758], [4.936, 7.294, 6.887], [3.291, 2.369, 11.41], [0.376, 2.806, 10.497], [6.409, 2.52, 7.694], [6.594, 1.3, 8.755], [6.242, 6.45, 7.334], [1.346, 3.049, 9.108], [8.523, 5.543, 8.314], [-0.382, 6.792, 15.648], [10.264, 0.127, 6.135], [8.187, 1.068, 9.041], [2.349, 6.076, 12.557], [3.576, 8.954, 12.805], [6.614, 4.859, 10.767], [6.858, 6.972, 12.399], [9.132, 2.937, 5.798], [0.816, 5.0, 5.722], [6.099, 10.469, 7.945], [2.402, 7.727, 10.242], [6.217, 2.586, 6.069], [9.75, 4.507, 8.187], [-0.423, 5.768, 14.436], [9.269, 3.171, 7.402], [0.504, 5.069, 7.32], [4.152, 6.164, 6.01], [0.719, 6.55, 5.158], [4.356, 9.416, 10.236], [3.755, 4.588, 6.241], [4.576, 6.518, 11.103], [2.544, 9.824, 8.316], [3.454, 4.271, 7.805], [8.685, 7.557, 15.947], [7.463, 6.754, 8.327], [4.081, 3.186, 12.526], [1.718, 2.824, 11.566], [3.888, 0.28, 6.321], [4.923, 3.544, 5.742], [3.298, 8.67, 9.246], [9.679, 10.195, 7.598], [2.432, 5.947, 18.151], [1.269, 2.439, 21.793], [9.043, 2.43, 21.988], [2.673, 7.68, 22.283], [1.301, 0.682, 23.744], [6.553, 0.682, 23.744], [9.058, 4.187, 17.773], [5.011, 1.03, 16.78], [9.037, 5.927, 21.992], [6.547, 4.181, 23.759], [2.476, 2.304, 17.885], [5.039, 2.865, 18.758], [5.301, 0.607, 19.847], [4.883, 5.688, 14.287], [7.92, 4.177, 22.283], [1.297, 4.179, 23.754], [-1.138, 0.676, 23.803], [7.914, 5.92, 18.241], [1.26, 5.925, 21.796], [4.94, 5.736, 18.55], [6.51, 5.925, 21.798], [6.536, 6.052, 19.733], [6.52, 2.441, 21.798], [9.044, 9.425, 21.984], [2.65, 9.556, 18.583], [2.456, 7.599, 20.149], [0.011, 2.43, 23.375], [6.55, 7.678, 23.748], [-0.102, 7.539, 19.681], [4.108, 7.685, 23.813], [3.743, 7.697, 18.544], [1.177, 2.048, 16.028], [7.677, 2.712, 18.128], [7.353, 4.201, 20.222], [2.673, 4.181, 22.283], [5.262, 2.433, 23.38], [3.789, 9.43, 21.991], [5.073, 9.307, 18.044], [0.097, 0.656, 19.511], [7.726, 9.174, 18.017], [7.777, 7.69, 20.112], [-0.122, 4.288, 19.483], [2.913, 8.222, 16.531], [-1.142, 7.678, 23.808], [3.621, 4.24, 18.252], [4.113, 0.681, 23.806], [7.925, 7.676, 22.28], [4.106, 4.181, 23.812], [6.478, 9.401, 19.657], [2.679, 0.683, 22.279], [1.298, 7.678, 23.75], [5.257, 5.93, 23.383], [3.794, 2.434, 21.99], [6.663, 2.253, 19.811], [3.786, 5.933, 21.997], [0.994, 9.42, 19.661], [1.267, 9.428, 21.795], [1.118, 5.888, 19.689], [8.994, 7.661, 18.158], [10.0, 3.338, 11.924], [0.01, 9.426, 23.375], [7.525, 1.256, 15.667], [6.519, 9.428, 21.796], [1.075, 2.358, 19.529], [-1.144, 4.177, 23.809], [7.93, 0.677, 22.278], [5.26, 9.43, 23.377], [2.56, 0.982, 20.158], [7.734, 0.603, 20.202], [0.006, 5.925, 23.379], [5.249, 7.744, 19.944], [3.883, 0.669, 18.497], [8.028, 4.065, 15.997], [5.759, 8.12, 15.057], [0.884, 4.341, 13.333], [2.276, 3.34, 14.923], [1.512, 0.061, 16.009], [6.022, 2.99, 14.65], [7.094, 6.332, 14.429], [7.961, 4.416, 13.213], [3.693, 7.568, 14.402], [4.289, 3.859, 14.363], [4.451, 3.92, 16.473], [0.326, 8.86, 17.669], [7.463, 1.989, 12.477], [0.761, 7.938, 15.321], [6.472, 9.773, 16.224], [8.034, 3.712, 11.42], [0.023, 2.776, 17.471], [3.315, 0.798, 11.663], [-0.252, 2.515, 14.707], [2.468, 4.135, 20.066], [8.23, 2.694, 14.448], [6.149, 2.669, 16.663]]}, "run_times": ["melt and quench of 2 cells with the learned potential PET-MAD, 64 runs (166 atoms): 3,130 to 5,239 s each on 4 vCPUs (AMD EPYC, Intel Xeon).", "r²SCAN relaxation in VASP, 128 runs (166 atoms): 823 to 12,157 s each on 16 vCPUs (AMD EPYC, Intel Xeon).", "HSE06 single point in VASP, 4 runs (166 atoms): 1,653 to 2,322 s each on 16 vCPUs (AMD EPYC, Intel Xeon)."]}